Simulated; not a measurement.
{"formula": "LaCeAl2O6", "space_group": "R32", "property": "refractive index and optical absorption", "method": {"name": "r²SCAN+U by independent particles, moved to HSE06's gap, without excitons, local fields, phonons or spin–orbit coupling", "program": "dft", "known_error": "We have no test on magnets, and in our tests on 54 other crystals with direct gaps over 1.2 eV, it missed the refractive index measured below the gap by 3% on average."}, "notes": ["Spin–orbit coupling, which is left out, splits a partly filled f shell, and may change the gap and this spectrum markedly.", "The onsets share the error of HSE06's gap. We have no test on such magnets, and in our tests on 44 magnetic insulators of 3d metals HSE06 missed the measured gap by 0.7 eV on average.", "The remaining notes are on the crystal's structure and ground state.", "In our tests on UO₂, CeO₂ and CeF₃, the gap in r²SCAN+U was about 1 to 3 eV too narrow (against the measured gaps in Chen and Kaltsoyannis, J. Phys. Chem. C 126, 11426, 2022; Lukens et al., Chemical Science, 2023; and Itoh et al., Journal of Luminescence, 2009).", "r²SCAN+U can choose the wrong magnetic order, or give one to a crystal that really has none."], "caution": "Some of these results are doubtful; see the notes after them.", "values": {"refractive_index_at_long_wavelengths": 1.99, "electronic_permittivity": 3.95, "refractive_index_at_589_nm": 2.02, "refractive_index_at_589_nm_by_polarisation": {"across c": 2.02, "along c": 2.01}, "birefringence_at_long_wavelengths": 0.02, "birefringence_at_589_nm": 0.021, "abbe_number": 50, "onset_of_direct_absorption_at_1_per_μm_eV": 4.48, "onset_above_band_gap_eV": 0.89, "onset_of_direct_absorption_at_10_per_μm_eV": 6.56, "direct_absorption_at_589_nm_per_μm": 0, "efficiency_of_an_ideal_solar_cell_0.5_μm_thick_by_direct_absorption_percent": 0.3}, "structure": {"cell": {"a": 5.356, "c": 13.082}, "sites": [["La", "3a", 0, 0, 0], ["Ce", "3b", 0, 0, 0.5], ["Al", "6c", 0, 0, 0.2501], ["O", "9d", 0.5319, 0, 0], ["O", "9e", 0.4647, 0, 0.5]], "relaxed_in": "r²SCAN+U (U = 1 eV on Ce)", "starting_structure": "a calculated one from the Materials Project"}, "ground_state": {"method": "r²SCAN+U", "program": "dft", "energy_above_hull_meV_per_atom": 0, "magnetic_order": "ferromagnetic", "kind_of_order_is_decided_in_this_method": false}, "notes_on_the_results": {"notes": ["Every transition is moved up by 1.59 eV, which makes the least direct gap 3.59 eV, as in HSE06. That is also its band gap.", "The transition across r²SCAN+U's least direct gap, at Γ, is weak: its Kane energy 2|p|²/m is 0.04 eV, as a mean over polarisations (0.06 across c and 0.00 along c). No transition at that point up to 3.0 eV higher has a mean Kane energy of 1 eV.", "Direct absorption that is under 1 per μm, but can still matter in a thick piece, begins at the least direct gap of 3.59 eV.", "Some polarisation reaches 1 per μm at 3.60 eV, but from 3.68 to 4.12 eV none does, and only at 4.94 eV do they all. By axis, it is first reached at 3.62 eV across c and 4.23 eV along c. In between, the strongest absorption falls back to 0.00 per μm, at 3.80 eV.", "Up to 11 eV, the mean ε₂, smoothed by 0.1 eV, has peaks of 0.16 at 4.8 eV, 3.8 at 7.8 eV and 6.9 at 9.8 eV.", "In a magnet one shift for all transitions is crude, and those within an ion's own shell, which colour many such crystals, are missing. Its magnetic order, with its orbitals, has less symmetry than the given structure, and so adds to any difference between polarisations. Domains, or warmth, would average that part out. r²SCAN+U misplaces the f levels of La and Ce, so the transitions from or to them are unreliable.", "The order of its spins splits polarisations that the given structure makes alike, so the spread of the onsets is unsure, and the birefringence may owe something to that order.", "A weaker band lies below the main absorption, and the onset at 1 per μm may be either's.", "The remaining notes are on the crystal's structure and ground state.", "The magnetic order is undecided, since the lowest states are too close to rank with confidence.", "An order of the f orbitals shifts atoms by up to 0.04 Å, which is averaged out in the structure that is given."]}, "run_times": {"this_property": ["HSE06 single point with band energies (10 atoms, 4×4×4 k-mesh, bands at 1 k-point, spin-polarised): 65 s on 16 vCPUs (AMD EPYC).", "r²SCAN+U single point with independent-particle optics, 2 runs (10 atoms, 384 k-points, spin-polarised): 55 s (1 k-point for the optics, 38 empty bands) and 4.9 min (51 empty bands, k·p interpolation between the k-points) on 16 vCPUs (AMD EPYC).", "Together these used 1.8 vCPU-hours."]}}